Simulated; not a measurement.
{"reaction": "MoCl3(OH)2 → MoCl3(OH) + OH", "what": "Loss of OH from trichlorodihydroxomolybdenum as a radical, in the gas", "ligands": {"OH": "hydroxo"}, "about": "Each species is calculated as one uncharged molecule in vacuum, in its lowest form found, whatever its form in a real solid, liquid or vapour. Molecules are chosen to fill series, and some have never been made.", "series": ["Loss of X from MoCl3X2 as a radical, in the gas", "Loss of OH from Mo(OH)ₙCl₅₋ₙ as a radical, in the gas"], "method": {"program": "The DFT code, in Gaussian basis sets, with all electrons and scalar relativity (X2C).", "structures": "Shapes, conformers and spins were searched with the learned potential OrbMol-v2. The lowest few of each spin were then relaxed in PBE0-D3(BJ), which also gave the harmonic vibrations. That used x2c-TZVPPall on C and H, and the energies' basis on other atoms.", "energies": "Single points on those structures, each with a search for lower electronic states, in x2c-TZVPPall (quadruple zeta from K on) with added diffuse functions, and with no counterpoise correction. Open shells are unrestricted, and so is a singlet where that lowers it. Each species has the spin that is lowest in ωB97M-V, which is the main method. ωB97M(2) is a double hybrid. Its second-order term can fail badly for a partly filled d shell, above all in the first row.", "CCSD(T)": "On restricted Hartree–Fock orbitals, in x2c-TZVPPall, plus MP2's change on going to x2c-QZVPPall with added diffuse functions. Hf to Hg instead have cc-pwCVTZ-PP and cc-pwCVQZ-PP, with core potentials. The valence is correlated, with any shells just under it, and the rest is frozen. It isn't extrapolated to a complete basis.", "thermal_terms": "An ideal gas at 1 bar, of rigid rotors with PBE0-D3(BJ)'s unscaled harmonic vibrations. The entropy of modes under about 100 cm⁻¹ is damped by Grimme's formula. Only one conformer counts, so entropies and free energies of floppy molecules are rough. All the methods share these terms, and the spin–orbit shift.", "charges_and_bond_orders": "Intrinsic charges and spin populations come from the DFT code's own form of intrinsic atomic orbitals, and bond orders are Wiberg–Mayer indices in similar orbitals.", "spin_orbit_coupling": "Its shift is that of self-consistent two-component PBE0, in a triple-zeta basis with spin–orbit core potentials on heavy atoms. A light degenerate radical has its first-order lowering instead, and a free F, Cl or Br atom has its hydride's shift plus that lowering (an atom's from the DFT code's built-in PBE atom)."}, "check_against_measurements": "This reaction counts as unchecked, as the check had too few cases like it. On 30 measured transition metals' bond enthalpies (nearly all to F, Cl or methyl, and none of them to Zr or Hf), ωB97M-V is off by a mean of 18 kJ/mol (4.8%), and passes the marks that were set beforehand.", "check_of_the_search": "Of 139 random reactions that were searched again, with 2.5 times the effort and other random starts, 0 of 263 species and 2 of 32 saddles came out over 4 kJ/mol lower. The largest fall in a barrier was 41 kJ/mol (13%). The reaction enthalpies moved by a mean of 0.1 kJ/mol (0.04%). That leaves out 1 whose repeat hadn't ended.", "products_less_reactants": {"enthalpy_at_298_K_kJ_per_mol": {"ωB97M-V": 268.5, "PBE0-D3(BJ)": 270.1, "r²SCAN-D4": 293.6, "ωB97M(2)": 288.3, "CCSD(T)": 279.2}, "agreement": "The 5 values agree on its sign. They span 25 kJ/mol, or 9% of ωB97M-V's.", "its_parts_kJ_per_mol": {"ωB97M-V electronic energy": 278.3, "spin–orbit shift": -0.7, "PBE0-D3(BJ) zero-point energy": -14.8, "heating to 298 K": 5.7}, "PBE0-D3(BJ)_entropy_at_298_K_J_per_mol_K": 167, "ωB97M-V_Gibbs_energy_at_1_bar_kJ_per_mol": {"298 K": 219, "500 K": 185, "700 K": 153}, "D3(BJ)_dispersion's_part_of_PBE0's_value_kJ_per_mol": 6.8}, "the_broken_bond_in_PBE0-D3(BJ)": {"ligand": "OH", "distances_Å": {"Mo–O": 1.833}, "bond_order": 1.07, "relaxed_force_constant_N_per_m": 388, "ligand's_intrinsic_charge_e": -0.24, "ligand's_Bader_charge_e": -0.43, "electronic_energy_to_part_the_unrelaxed_fragments_kJ_per_mol": 407, "their_relaxation_afterwards_kJ_per_mol": {"the rest": -127, "the ligand": 0}}, "ceilings_on_the_rate": {"method": "A rough ceiling, as no path was searched: the equilibrium constant, times the rate at which the two products would rejoin if every collision of hard spheres 5 Å across did so, and at most kT/h. A barrier to rejoining, a change of spin or the need to line up makes the real rate lower, perhaps by powers of ten. It's the forward rate alone, in the high-pressure limit, so a small molecule at a reactor's pressure can be far slower, and a surface far faster. The rates aren't checked against measurements, and an error of 10 kJ/mol changes one 8-fold at 300 °C. The methods share their entropies, whose error can be tenfold too, and isn't in the spread.", "200 °C": {"log10_of_the_rate_per_s": {"ωB97M-V": -11.0, "PBE0-D3(BJ)": -11.1, "r²SCAN-D4": -13.7, "ωB97M(2)": -13.2, "CCSD(T)": -12.1}, "spread_across_methods_in_powers_of_ten": 2.8, "in_ωB97M-V": {"set_by": "the products' parting", "ΔH_kJ_per_mol": 268, "log10_of_the_prefactor_of_exp(−ΔH/RT)_per_s": 18.6}}, "300 °C": {"log10_of_the_rate_per_s": {"ωB97M-V": -5.9, "PBE0-D3(BJ)": -6.0, "r²SCAN-D4": -8.2, "ωB97M(2)": -7.7, "CCSD(T)": -6.8}, "spread_across_methods_in_powers_of_ten": 2.3, "in_ωB97M-V": {"set_by": "the products' parting", "ΔH_kJ_per_mol": 268, "log10_of_the_prefactor_of_exp(−ΔH/RT)_per_s": 18.5}}, "400 °C": {"log10_of_the_rate_per_s": {"ωB97M-V": -2.3, "PBE0-D3(BJ)": -2.4, "r²SCAN-D4": -4.2, "ωB97M(2)": -3.8, "CCSD(T)": -3.1}, "spread_across_methods_in_powers_of_ten": 1.9, "in_ωB97M-V": {"set_by": "the products' parting", "ΔH_kJ_per_mol": 267, "log10_of_the_prefactor_of_exp(−ΔH/RT)_per_s": 18.4}}}, "species": [{"species": "MoCl3(OH)2", "name": "trichlorodihydroxomolybdenum", "formula": "H2Cl3MoO2", "spin": "doublet", "⟨S²⟩_in_ωB97M-V": 0.755, "starts_relaxed": {"by the learned potential": 32, "by DFT, until clearly higher": 8}, "in_PBE0-D3(BJ)": {"bonds_to_the_centre": [{"ligand": "Cl", "count": 1, "distances_Å": {"Mo–Cl": 2.376}, "bond_order": 0.65, "relaxed_force_constant_N_per_m": 129, "ligand's_intrinsic_charge_e": -0.47}, {"ligand": "Cl", "count": 1, "distances_Å": {"Mo–Cl": 2.239}, "bond_order": 0.99, "relaxed_force_constant_N_per_m": 261, "ligand's_intrinsic_charge_e": -0.27}, {"ligand": "Cl", "count": 1, "distances_Å": {"Mo–Cl": 2.274}, "bond_order": 0.91, "relaxed_force_constant_N_per_m": 233, "ligand's_intrinsic_charge_e": -0.31}, {"ligand": "OH", "count": 2, "distances_Å": {"Mo–O": 1.833}, "bond_order": 1.07, "relaxed_force_constant_N_per_m": 388, "ligand's_intrinsic_charge_e": -0.24}], "angles_degrees": {"Cl–Mo–Cl": [91, 94, 175], "Cl–Mo–O": [85, 93, 114], "O–Mo–O": [132]}, "centre's_charge_e": {"intrinsic": 1.52, "Bader": 2.37}, "centre's_intrinsic_spin_population": 0.86, "dipole_moment_D": 2.21, "highest_filled_level_eV": -7.48, "orbital_gap_eV": 2.76, "zero_point_energy_kJ_per_mol": 81.7, "entropy_at_298_K_J_per_mol_K": 407, "strongest_harmonic_infrared_bands_[cm⁻¹,km/mol]": [[388, 157], [478, 231], [655, 525], [709, 79], [3822, 340]], "atoms_Å": "Mo 0.000 0.000 0.000; Cl 0.617 -1.566 -1.676; Cl 0.786 1.697 -1.231; Cl -0.659 1.346 1.710; O -1.723 -0.471 -0.414; H -1.865 -1.253 -0.960; O 1.283 -0.822 1.020; H 1.646 -1.660 0.710"}}, {"species": "MoCl3(OH)", "name": "trichloro(hydroxo)molybdenum", "formula": "HCl3MoO", "spin": "triplet", "⟨S²⟩_in_ωB97M-V": 2.009, "spins_tried": ["singlet", "triplet"], "electronic_energies_of_other_low_spins_over_this_one_kJ_per_mol": {"broken-symmetry singlet (a mixture of spins, with ⟨S²⟩ = 1.00 in ωB97M-V)": {"ωB97M-V": 31.8, "PBE0-D3(BJ)": 33.9, "r²SCAN-D4": 37.9, "ωB97M(2)": 32.1}}, "starts_relaxed": {"by the learned potential": 30, "by DFT, until clearly higher": 12}, "in_PBE0-D3(BJ)": {"bonds_to_the_centre": [{"ligand": "Cl", "count": 3, "distances_Å": {"Mo–Cl": 2.242}, "bond_order": 0.96, "relaxed_force_constant_N_per_m": 268, "ligand's_intrinsic_charge_e": -0.33}, {"ligand": "OH", "count": 1, "distances_Å": {"Mo–O": 1.853}, "bond_order": 1.04, "relaxed_force_constant_N_per_m": 417, "ligand's_intrinsic_charge_e": -0.3}], "angles_degrees": {"Cl–Mo–Cl": [104, 115], "Cl–Mo–O": [102, 114]}, "centre's_charge_e": {"intrinsic": 1.28, "Bader": 1.98}, "centre's_intrinsic_spin_population": 1.74, "dipole_moment_D": 1.78, "highest_filled_level_eV": -6.99, "orbital_gap_eV": 3.79, "zero_point_energy_kJ_per_mol": 44.3, "entropy_at_298_K_J_per_mol_K": 391, "strongest_harmonic_infrared_bands_[cm⁻¹,km/mol]": [[317, 120], [416, 78], [443, 95], [719, 247], [3819, 148]], "atoms_Å": "Mo 0.000 0.000 0.000; Cl -0.590 2.007 -0.807; Cl -1.215 -0.736 1.735; Cl 2.053 0.331 0.862; O 0.315 -1.279 -1.303; H 1.213 -1.603 -1.431"}}, {"species": "OH", "name": "hydroxyl radical", "formula": "HO", "smiles": "[OH]", "spin": "doublet", "⟨S²⟩_in_ωB97M-V": 0.753}], "run_times": ["search over shapes, conformers and spins, with the learned potential OrbMol-v2, 3 runs (2 to 8 atoms): 14 to 43 s each on 4 vCPUs (AMD EPYC, Intel Xeon).", "PBE0-D3(BJ) relaxations and vibrations, in the DFT code, 3 runs (2 to 8 atoms): 5 to 2,536 s each on 4 vCPUs (AMD EPYC).", "single points in four functionals, with PBE0's charges and bond orders, in the DFT code, 4 runs (2 to 8 atoms): 8 to 173 s each on 4 vCPUs (AMD EPYC).", "PBE0 single points without and with spin–orbit coupling, in the DFT code, 3 runs (2 to 8 atoms): 4 to 64 s each on 4 vCPUs (AMD EPYC).", "CCSD(T) in a triple-zeta basis, and MP2 in a quadruple-zeta one, in the DFT code (8 atoms): 621 s on 16 vCPUs (AMD EPYC).", "CCSD(T) in a triple-zeta basis, and MP2 in a quadruple-zeta one, in the DFT code (6 atoms): 306 s on 8 vCPUs (AMD EPYC).", "CCSD(T) in a triple-zeta basis, and MP2 in a quadruple-zeta one, in the DFT code (2 atoms): 3 s on 4 vCPUs (AMD EPYC).", "PBE0-D3(BJ) single points of the two unrelaxed fragments, in the DFT code (6 atoms): 17 s on 4 vCPUs (AMD EPYC)."]}